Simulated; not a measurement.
{"formula": "RhIrSe6", "space_group": "P-1", "property": "plasma frequency and Fermi velocity", "method": {"name": "r²SCAN", "program": "The DFT code and BoltzTraP2 26.3.1", "known_error": "In our tests on 28 metals, its plasma frequencies missed the measured ones by 13% in the median and were mostly too high, most of all in the magnets Fe and FeSn, at 1.7 and 2.6 times the measured."}, "caution": "Some of these results are doubtful; see the notes after them.", "structure": {"cell": {"a": 5.959, "b": 6.031, "c": 6.073, "alpha": 118.5, "beta": 114.47, "gamma": 93.54}, "sites": [["Rh", "1a", 0, 0, 0], ["Ir", "1e", 0.5, 0.5, 0], ["Se", "2i", 0.1849, 0.6953, 0.1337], ["Se", "2i", 0.2975, 0.4221, 0.5028], ["Se", "2i", 0.3089, 0.0374, 0.8403]], "relaxed_in": "r²SCAN", "starting_structure": "a calculated one from the Alexandria database"}, "values": {"plasma_frequency_eV": null, "rms_fermi_velocity_1e5_m_per_s": null, "resistivity_times_mean_free_path_1e-16_ohm_m2": null}, "ground_state": {"method": "r²SCAN", "program": "dft", "energy_above_hull_meV_per_atom": 67, "magnetic_order": "none"}, "notes_on_the_results": {"notes": ["BoltzTraP2 interpolated the bands from 1682 irreducible k-points. The sums over the Fermi surface are at 300 K, without spin–orbit coupling. The plasma frequency is Drude's, unscreened. All electrons are taken to have one mean free path λ, which isn't calculated. Correlations that make electrons heavier are left out. The figures below failed a check, so they are only a guide, and aren't given as values.", "The plasma frequency is 0.27 eV at 3° from the normal to the ab plane, 0.23 at 4° from b and 0.18 at 2° from a, with a root mean square of 0.23. The root-mean-square velocity is 1.98 × 10⁵ m/s. On their own k-mesh, these sums have 0.010 states per eV and atom at the Fermi level.", "The resistivity times λ is 1500 × 10⁻¹⁶ Ω m² at 5° from the normal to the ab plane, 1900 at 5° from b and 2900 at 2° from a, with a harmonic mean of 2000. A product of over 999 isn't given as a value, since it is only rough, and the k-mesh's noise can make it far too low.", "With under 0.02 states per eV and atom at the Fermi level the sums are unsure, since the k-meshes may miss or misjudge such small pockets of carriers. The valence and conduction bands overlap by next to nothing, if at all, so the number of carriers depends strongly on the temperature.", "A plasma frequency under 0.2 eV may be mostly the k-mesh's noise.", "The remaining notes are on the crystal's structure and ground state.", "The ground state's bands, in r²SCAN, touch or overlap only slightly, and that functional can close a real gap."]}, "run_times": {"this_property": ["r²SCAN single point with band energies, 5 runs (8 atoms, 294 k-points): from 15 s (bands at 226 k-points) to 34 s (bands at 1,682 k-points) on 16 vCPUs (AMD EPYC), summing to 99 s.", "BoltzTraP2, band interpolation and Boltzmann transport, 3 runs (8 atoms, 2 bands): from 3 s (226 irreducible k-points) to 10 s (1,682 irreducible k-points) on 4 vCPUs (AMD EPYC), summing to 16 s.", "Together these used 27 vCPU-minutes."]}}